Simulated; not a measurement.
{"formula": "Pt6Zn5In", "space_group": "Immm", "property": "relaxed structure and formation energy", "method": {"name": "r²SCAN", "program": "our DFT code", "known_error": "On alloys and other crystals with few anions or none in our tests, it missed measured formation enthalpies by 0.05 eV per atom and volumes by 1.5% on average. Its competing phases and elements may have used any of our builds. Put on one zero, their energies agreed within 0.13 meV per atom in nine of ten, but about one magnetic run in fifty ended in another state."}, "notes": ["A learned potential took the relaxation's first steps, and DFT finished it. No distortion of lower symmetry was looked for, except any that an order of spins or orbitals brings, so the crystal may be unstable against one.", "The values with spin–orbit coupling rest on a further run, with no atom moved. All the others leave it out. In our tests on six compounds, our DFT code and VASP differed by 0.01 eV per atom on average in the coupling's effect on the formation energy.", "The hull is built from a list of measured and predicted phases of these elements, in the same method. Most of those were relaxed by a learned potential and then loosely by DFT, which in a few left the potential's cell as it was.", "In our tests the cohesive energies of 22 transition metals missed by 0.4 eV per atom on average, and a compound carries its elements' errors in proportion.", "The states at the Fermi level are averaged over about 0.1 eV.", "A label such as Pt1 counts that element's sites, in the structure's order.", "The formation energy is relative to fcc Pt, hcp Zn and tetragonal In.", "Our list of phases has no other structure of this formula, so none was compared."], "structure": {"cell": {"a": 4.053, "b": 7.15, "c": 12.199}, "sites": [["Pt", "4g", 0, 0.2353, 0], ["Pt", "8l", 0, 0.2567, 0.3314], ["Zn", "2b", 0, 0.5, 0.5], ["Zn", "4i", 0, 0, 0.17], ["Zn", "4j", 0.5, 0, 0.331], ["In", "2c", 0.5, 0.5, 0]], "relaxed_in": "r²SCAN", "before_relaxation": {"source": "a calculated one from the Alexandria database", "space_group": "Immm", "cell": {"a": 4.112, "b": 7.176, "c": 12.349}, "sites": [["Pt", "4g", 0, 0.2361, 0], ["Pt", "8l", 0, 0.2565, 0.3313], ["Zn", "2b", 0, 0.5, 0.5], ["Zn", "4i", 0, 0, 0.1698], ["Zn", "4j", 0.5, 0, 0.3315], ["In", "2c", 0.5, 0.5, 0]]}}, "values": {"formation_energy_eV_per_atom": -0.605, "energy_above_hull_meV_per_atom": 27, "cohesive_energy_eV_per_atom": 4.26, "band_gap_eV": 0.0, "states_at_fermi_level_per_eV_per_atom": 0.19, "unenhanced_sommerfeld_coefficient_mJ_per_K2_per_mol_of_atoms": 0.45, "density_g_per_cm3": 15.15, "volume_Å3_per_atom": 14.73, "magnetic_order": "none", "formation_energy_with_spin_orbit_eV_per_atom": -0.57, "band_gap_with_spin_orbit_eV": 0.0, "states_at_fermi_level_with_spin_orbit_per_eV_per_atom": 0.19, "dimensions_of_bonding": 3, "is_polar": false, "nearest_neighbours_Å": {"Pt–Zn": 2.63, "Pt–In": 2.76}, "neighbours": {"Pt1": "6 Zn (2 at 2.63, 2 at 2.67 and 2 at 2.80 Å), 2 In at 2.77 Å and 4 Pt at 2.89 Å [cuboctahedron]", "Pt2": "7 Zn at 2.64 to 2.73 Å, 1 In at 2.76 Å and 4 Pt (2 at 2.84 and 2 at 2.89 Å) [cuboctahedron]", "Zn1": "8 Pt (4 at 2.63 and 4 at 2.69 Å) and 4 Zn at 2.90 Å [cuboctahedron]", "Zn2": "8 Pt (6 at 2.67 and 2 at 2.69 Å) and 4 Zn (2 at 2.82 and 2 at 2.90 Å) [cuboctahedron]", "Zn3": "8 Pt (2 at 2.64, 4 at 2.73 and 2 at 2.80 Å), 2 Zn at 2.82 Å and 2 In at 2.89 Å [cuboctahedron]", "In": "8 Pt (4 at 2.76 and 4 at 2.77 Å) and 4 Zn at 2.89 Å [cuboctahedron]"}, "lowest_mixture_of_other_formulas": [{"formula": "PtZn", "space_group": "P4/mmm", "share_of_atoms": 0.833, "formation_energy_eV_per_atom": -0.632, "structure_is_from": "the Materials Project"}, {"formula": "PtIn", "space_group": "P6_3/mmc", "share_of_atoms": 0.167, "formation_energy_eV_per_atom": -0.626, "structure_is_from": "OQMD"}], "energy_above_that_mixture_meV_per_atom": 27}, "notes_on_the_results": {"notes": ["The relaxed crystal is itself among the listed phases, one from Alexandria.", "No lower state came from starting with parallel spins."]}, "run_times": {"relaxation_and_ground_state": ["The learned potential PET-MAD, first guess at the structure, which DFT may not use (12 atoms): 21 s on 4 vCPUs (AMD EPYC).", "Our DFT code, r²SCAN single point, 5 runs (12 atoms): from 14 s (192 k-points, light settings) to 31 s (480 k-points) on 4 vCPUs (AMD EPYC), summing to 1.8 min.", "Our DFT code, r²SCAN relaxation, 2 runs (12 atoms): 15 s (243 k-points, 5 steps) and 16 s (480 k-points, 4 steps) on 16 vCPUs (AMD EPYC).", "Our DFT code, r²SCAN single point with band energies (12 atoms, 240 k-points, bands at 192 k-points): 18 s on 16 vCPUs (AMD EPYC).", "Our DFT code, r²SCAN single point with density of states (12 atoms, 135 k-points, 1,080-point k-mesh for the density of states): 14 s on 16 vCPUs (AMD EPYC).", "Our DFT code, r²SCAN+SOC single point with density of states (12 atoms, 135 k-points, 1,080-point k-mesh for the density of states): 45 s on 16 vCPUs (AMD EPYC).", "Together these used 37 vCPU-minutes."]}}